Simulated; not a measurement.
{"formula": "MgMoTeO6", "space_group": "P2_12_12", "property": "Seebeck coefficient against doping and temperature", "of": {"carriers": "holes"}, "method": {"name": "Boltzmann equation at a constant relaxation time, on HSE06's bands with spin–orbit coupling, as our own script fitted them to its levels and r²SCAN's", "program": "The DFT code and BoltzTraP2 26.3.1", "known_error": "In our only tests with gaps over 1 eV in r²SCAN, on three oxides and TiCoSb, whose gaps reach 2.2 eV, it fell short of all 14 measured coefficients, typically by a third. Our checks add no k-points between the lines that a note describes, so a value can occasionally be off by several times what they show, above all where many bands cross near an edge, as in a supercell."}, "notes": ["Each mass is that of one parabolic band with as many holes and the same conductivity or Seebeck coefficient.", "The values without an axis are for grains of all orientations side by side.", "While one sign of carrier conducts, the coefficient depends on how the relaxation time changes with energy, and not on its length. The second set of values has scattering in proportion to the density of states, which in doped crystals missed measurements by more, nearly always falling short, and sometimes had the wrong sign.", "Doping only moves the Fermi level in the static crystal's bands, which is crude at 10²¹ per cm³. Phonon drag and polarons are left out, and whether the crystal can be so doped or so heated isn't calculated.", "The remaining notes are on the crystal's structure and ground state.", "In a wide-gap oxide of Ti, V, Nb, Ta, Mo or W, the gap in r²SCAN+rVV10 is typically 0 to 15% below the measured edge of absorption, by our tests."], "caution": "Some of these results are doubtful; see the notes after them.", "values": {"net_doping_per_cm3": [1e+18, 1e+19, 1e+20, 1e+21], "seebeck_coefficient_microvolt_per_K": {"300 K": [767, 569, 372, 186], "600 K": [830, 632, 433, 235], "900 K": [849, 651, 452, 252]}, "seebeck_coefficient_with_scattering_by_density_of_states_microvolt_per_K": {"300 K": [696, 499, 306, 149], "600 K": [832, 634, 437, 252], "900 K": [883, 684, 486, 291]}, "seebeck_coefficient_by_axis_microvolt_per_K": {"a": {"300 K": [763, 564, 369, 188], "600 K": [841, 643, 445, 248], "900 K": [864, 666, 467, 268]}, "b": {"300 K": [772, 574, 378, 197], "600 K": [848, 649, 451, 254], "900 K": [868, 669, 470, 270]}, "c": {"300 K": [766, 568, 371, 179], "600 K": [812, 614, 415, 214], "900 K": [825, 626, 428, 225]}}, "conductivity_over_relaxation_time_1e18_per_ohm_m_s": {"300 K": [0.0062, 0.062, 0.62, 5.8], "600 K": [0.0053, 0.053, 0.53, 5.1], "900 K": [0.0047, 0.047, 0.47, 4.6]}, "conductivity_over_relaxation_time_by_axis_1e18_per_ohm_m_s": {"a": {"300 K": [0.0044, 0.044, 0.43, 4.0], "600 K": [0.0038, 0.038, 0.38, 3.7], "900 K": [0.0036, 0.036, 0.36, 3.6]}, "b": {"300 K": [0.0052, 0.052, 0.52, 4.9], "600 K": [0.0049, 0.049, 0.49, 4.8], "900 K": [0.0047, 0.047, 0.47, 4.7]}, "c": {"300 K": [0.0091, 0.091, 0.9, 8.6], "600 K": [0.0071, 0.071, 0.71, 6.8], "900 K": [0.0057, 0.057, 0.57, 5.4]}}, "fermi_level_below_the_valence_band_top_eV": {"300 K": [-0.16, -0.1, -0.04, 0.03], "600 K": [-0.38, -0.26, -0.14, -0.02], "900 K": [-0.62, -0.44, -0.26, -0.07]}, "conductivity_mass_in_electron_masses": {"300 K": [4.5, 4.5, 4.6, 4.8], "600 K": [5.3, 5.3, 5.4, 5.5], "900 K": [6.0, 6.0, 6.0, 6.1]}, "seebeck_mass_in_electron_masses": {"300 K": [8.3, 8.3, 8.4, 8.5], "600 K": [6.8, 6.8, 6.8, 6.5], "900 K": [5.2, 5.2, 5.2, 5.0]}, "highest_power_factor_over_relaxation_time_1e10_W_per_m_K2_s": {"300 K": 20, "600 K": 28, "900 K": 29}, "doping_at_that_power_factor_per_cm3": {"300 K": 1e+21, "600 K": 1e+21, "900 K": 1e+21}, "seebeck_coefficient_at_that_power_factor_microvolt_per_K": {"300 K": 186, "600 K": 235, "900 K": 252}, "gap_of_these_bands_eV": 4.16}, "structure": {"cell": {"a": 5.02, "b": 5.255, "c": 8.816}, "sites": [["Mg", "2a", 0, 0, 0.0317], ["Mo", "2b", 0, 0.5, 0.6889], ["Te", "2b", 0, 0.5, 0.2465], ["O", "4c", 0.1492, 0.2831, 0.5721], ["O", "4c", 0.2233, 0.671, 0.1065], ["O", "4c", 0.2346, 0.1733, 0.2068]], "relaxed_in": "r²SCAN+rVV10", "starting_structure": "a measured one from the Crystallography Open Database"}, "ground_state": {"method": "r²SCAN+rVV10", "program": "dft", "energy_above_hull_meV_per_atom": 11, "magnetic_order": "none"}, "notes_on_the_results": {"notes": ["The bands are r²SCAN's, corrected by a fit to HSE06's own levels at 38 k-points. Near the edges the fit misses a point that is left out of it by about 5 meV, on average.", "The bands have a gap of 4.16 eV, against a gap of 3.31 eV in r²SCAN with spin–orbit coupling.", "Within 0.3 eV of their top, the valence bands have maxima at a point near k = (0.36, 0.39, 0.5) (4 valleys, with one spin) and at the zone-boundary point k = (0.5, 0.5, 0.5) (one valley, shared by 3 bands of one spin, 0.02 eV lower). Here k is in the reciprocal axes of the conventional cell. Valleys with a barrier of under 15 meV between them count as one. Where the coupling parts the spins, a valley that is named for a point may lie beside it. Where two bands cross, the interpolation can make the crossing look like a valley.", "The sums count the calculated bands' states within 1.2 eV of the band edges, with BoltzTraP2's limit on the Fermi function's argument (fd._FD_XMAX) set to 60. For the second set, our script finds the mean squared velocity at each energy in bins of 0.005 meV, on up to eight randomly shifted k-meshes.", "BoltzTraP2 interpolated the bands from 545 k-points that symmetry leaves distinct, and misses further points near the edges by about 2 meV. The crystal's lattice planes lie up to 8.8 Å apart, so each k-point near a band edge was put on a line of 12 across the zone, at right angles to those planes. As a check, the sums were repeated with lines of half as many, and with a Fourier series that is smoother from one line to the next, each time with other random shifts. That changes the given tables of Seebeck coefficients and conductivities by 2% or less, with a coefficient's size taken as at least 86 μV/K and at most 500.", "The highest power factor is sought among the dopings of 10¹⁷ to 10²¹ per cm³ that give the coefficient the carriers' own sign, and leave the Fermi level within 0.5 eV of the gap. At 300, 600 and 900 K it is still rising at one of those limits."]}, "run_times": {"this_property": ["r²SCAN single point, 2 runs (18 atoms): 19 s (48 k-points) and 27 s (150 k-points) on 4 vCPUs (AMD EPYC).", "r²SCAN single point with band energies (18 atoms, 48 k-points, bands at 72 k-points): 12 s on 16 vCPUs (AMD EPYC).", "r²SCAN single point with band energies, 2 runs (18 atoms, 48 k-points): 19 s (bands at 27 k-points) and 22 s (bands at 35 k-points) on 4 vCPUs (AMD EPYC).", "r²SCAN+SOC single point with band energies, 10 runs (18 atoms, 48 k-points): from 21 s (bands at 6 k-points) to 71 s (bands at 85 k-points) on 16 vCPUs, summing to 7.7 min.", "Gaussian-process model of a hybrid's correction to the bands, 3 runs: 2 s each on 4 vCPUs, summing to 6 s.", "HSE06+SOC single point with band energies, 2 runs (18 atoms, 18 k-points, light settings): 4.5 min (bands at 12 k-points) and 5.7 min (bands at 18 k-points) on 16 vCPUs (AMD EPYC).", "BoltzTraP2, band interpolation and Boltzmann transport, 3 runs (18 atoms, 24 bands): from 42 s to 49 s (both of those: 545 irreducible k-points) on 4 vCPUs (Intel Xeon), summing to 2.2 min.", "BoltzTraP2, band interpolation and search for valleys (18 atoms, 24 bands, 211 irreducible k-points): 4 s on 4 vCPUs (Intel Xeon).", "Together these used 5.1 vCPU-hours."]}}